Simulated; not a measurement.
{"subject": "Segregation of Ta to the coincidence interface of Mo(001) with TiN(001)", "series": ["Guests at the coincidence interface of Mo(001) with TiN(001), in which the guest changes", "Ta at the interfaces of Mo (bcc), in which the other material or the faces that meet changes"], "method": "Plane-wave PAW r²SCAN, at a cutoff of 510 eV, with no spin–orbit coupling, zero-point energy or entropy. The periodic cell has 146 sites and one guest for every 0.79 nm² of the interface, 8.9 Å from its images. Its size is fixed, and its second interface, whose atoms are held, is 15.0 Å away across the Mo. The learned potential PET-MAD proposed forms at the interface from 34 starts. r²SCAN relaxed 7 of those forms, mostly the likeliest to be lowest. The perfect crystal, in a cell of 128 sites, was searched likewise. The starts had the guest both on sites and in holes, and an atom that it replaces goes to the perfect crystal. The interface has more symmetry than the whole cell, so some of the forms that were relaxed may be near copies. Only the lowest of any that match is listed. A guest beside a vacancy wasn't tried, and a large one may lie lower there. Nor was it tried on the sites of the TiN or inside that, where it may lie lower. Relaxations ran to 0.015 eV/Å, looser than the program's default, on 5 k-points with a Gaussian smearing of 0.25 eV. Each energy is a single point on 33 k-points, at a smearing of 0.15 eV, with a search for lower electronic states, extrapolated to no smearing. In those the program solves a few k-points and interpolates to the rest, which isn't its default, and the search's trials take a coarser mesh. The other cells' meshes are about as dense. The other methods are such single points on r²SCAN's lowest structures, scaled to their own volume of Mo: PBEsol (480 eV, lengths × 0.9932) and RPBE (480 eV, lengths × 1.008). Neighbours are an element's atoms up to 1.25 times as far as its nearest. A segregation energy is a form's energy less that of the guest's lowest form in the perfect crystal, so a negative one means that the interface binds it. Whether the guest would dissolve or precipitate isn't tested.", "known_errors": "In our tests on 6 cases at interfaces, twice the area moved the lowest segregation energy by 0.04 eV on average (8% of the mean size, and at most 0.11 eV), and the change in the work of separation by 0.07 eV on average (8% of the mean size, and at most 0.18 eV). Harder searches on other potentials found a form over 0.05 eV lower, in the bulk or at the interface, in none of 20 random cases, and on the faces in 4 of 20. None of those tests had a compound wire or SiO2. ", "lab_check": "Too few measurements could be compared to pass or fail our segregation energies at interfaces. Against the only one, a loosely measured enthalpy at Al's interface with Al₂O₃, r²SCAN bound the guest too weakly, by 57% of the measured size.", "clean_interface": {"method": "r²SCAN", "surface_cells_of_wire_and_partner": [8, 9], "angle_between_their_shortest_lattice_vectors_deg": 45.0, "wire_strain_percent": 0, "partner_principal_strains_percent": [-0.7, -0.7], "wire_thickness_A": 15.0, "partner_thickness_A": 8.7, "wire_atoms_in_a_full_layer": 8, "wire_atoms_added_at_the_interface": 2, "wires_outer_layers": [{"atoms": 10, "spacing_from_the_partners_first_layer_A": 2.23}], "pairs_across_the_interface": {"Mo-N": {"shortest_A": 2.03, "within_2.7_A": {"pairs_per_nm2": 11.3, "mean_A": 2.19}}, "Mo-Ti": {"shortest_A": 2.56, "within_3.77_A": {"pairs_per_nm2": 46.6, "mean_A": 3.04}}}, "work_of_separation_J_m2": 2.38, "parted_face": "The faces keep the interface's own arrangement or number of atoms, so they aren't both perfect.", "work_of_adhesion_against_a_perfect_face_J_m2": 2.26, "work_of_parting_one_layer_within_the_wire_J_m2": 4.89, "found_by": "learned potentials' searches over translations and the number of the wire's atoms, with the lowest forms relaxed in r²SCAN. The orientation and termination were chosen, and the interface was kept sharp."}, "in_the_perfect_crystal": [{"form": "in place of Mo", "r²SCAN": {"site_without_the_guest": {"neighbours": "14 Mo at a mean 2.91 Å", "Voronoi_volume_A3": 15.6}, "guest_to_neighbours_A": {"Mo": [2.75, 2.75, 2.75, 2.75, 2.75, 2.75, 2.75, 2.75, 3.15, 3.15, 3.15, 3.15, 3.15, 3.15]}, "guest_Voronoi_volume_A3": 15.9, "largest_move_of_the_host_A": 0.02, "guest_Bader_charge_e": 0.61}}], "at_the_interface": [{"form": "in place of Mo, 1.3 Å from the plane (the roomiest site)", "r²SCAN": {"site_without_the_guest": {"neighbours": "1 N at a mean 2.35 Å, 9 Mo at a mean 3.00 Å and 4 Ti at a mean 3.19 Å", "Voronoi_volume_A3": 17.7}, "guest_to_neighbours_A": {"N": [2.32], "Mo": [2.81, 2.81, 2.81, 2.82, 3.17, 3.17, 3.17, 3.17, 3.38, 3.48, 3.48, 3.49, 3.5], "Ti": [3.16, 3.16, 3.16, 3.16]}, "guest_Voronoi_volume_A3": 18.0, "largest_move_of_the_host_A": 0.05, "guest_Bader_charge_e": 0.92, "segregation_energy_eV": -0.36}}, {"form": "in place of Mo, 1.2 Å from the plane", "r²SCAN": {"site_without_the_guest": {"neighbours": "1 N at a mean 2.30 Å, 7 Mo at a mean 2.82 Å and 4 Ti at a mean 3.15 Å", "Voronoi_volume_A3": 16.3}, "guest_to_neighbours_A": {"N": [2.27], "Mo": [2.66, 2.66, 2.71, 2.71, 2.88, 3.17, 3.18], "Ti": [2.8, 3.2, 3.21, 3.34]}, "guest_Voronoi_volume_A3": 16.7, "largest_move_of_the_host_A": 0.05, "guest_Bader_charge_e": 0.66, "segregation_energy_eV": 0.1}}, {"form": "in place of Mo, 2.9 Å from the plane", "r²SCAN": {"site_without_the_guest": {"neighbours": "12 Mo at a mean 2.91 Å", "Voronoi_volume_A3": 16.5}, "guest_to_neighbours_A": {"Mo": [2.66, 2.67, 2.69, 2.7, 2.76, 2.76, 2.91, 3.18, 3.18, 3.21, 3.23, 3.23]}, "guest_Voronoi_volume_A3": 17.0, "largest_move_of_the_host_A": 0.05, "guest_Bader_charge_e": 0.6, "segregation_energy_eV": 0.2}}, {"form": "in place of Mo, 0.8 Å from the plane (the tightest site)", "r²SCAN": {"site_without_the_guest": {"neighbours": "1 N at a mean 2.03 Å and 4 Mo at a mean 2.58 Å", "Voronoi_volume_A3": 15.1}, "guest_to_neighbours_A": {"N": [2.05], "Mo": [2.55, 2.63, 2.64, 2.67, 3.14]}, "guest_Voronoi_volume_A3": 15.6, "largest_move_of_the_host_A": 0.08, "guest_Bader_charge_e": 0.57, "segregation_energy_eV": 0.43}}], "lowest_form": {"segregation_energy_eV": {"r²SCAN": -0.36, "PBEsol": -0.39, "RPBE": -0.35}, "agreement": "The methods agree on the sign. In r²SCAN, PBEsol and RPBE the interface binds the guest. They span 0.04 eV, or 10% of the largest."}, "cohesion": {"method": "The cell is parted between its two materials by 13 Å of vacuum, with a dipole correction, and relaxed. The change in the work of separation is the guest's energy on the faces less that in its lowest form at the interface (Rice and Wang's measure), so a positive one strengthens it and a negative one embrittles it. This is ideal brittle parting, with no plasticity, and it matters only as far as the guest gathers there. r²SCAN relaxed 6 of the potential's forms on the faces. Some places that would also draw an added Mo atom out of the perfect crystal aren't counted for an added guest. The two materials stay joined at the cell's second interface.", "lab_check": "This sort missed its lab check, of the sign of a guest's effect on adhesion. With the guest in the lowest form that counted on either face, r²SCAN (in some cases r²SCAN+rVV10) had the right sign in 12 of 13 cases where it lowers a measured adhesion, and in 6 of 11 where it raises one (3 of 11 before we found values on oxides' faces unsound, and stopped counting them). With the guest kept on the wire's face those were 9 of 13 and 9 of 11. Most of the measurements are loose, and a bare face can be far more reactive than a real one.", "with_the_guest_on_the_face_of_the_wire": {"form": "in place of Mo, 1.3 Å beneath the outermost plane of the face of Mo, though open to the vacuum", "r²SCAN": {"site_without_the_guest": {"neighbours": "11 Mo at a mean 2.85 Å"}, "guest_to_neighbours_A": {"Mo": [2.65, 2.65, 2.77, 2.77, 2.77, 2.77, 3.03, 3.06, 3.06, 3.1, 3.18]}, "largest_move_of_the_host_A": 0.12, "guest_Bader_charge_e": 0.68, "change_in_work_function_eV": -0.01, "segregation_energy_eV": -0.1}, "change_in_work_of_separation_eV_per_guest": {"r²SCAN": 0.26, "PBEsol": 0.31, "RPBE": 0.28}, "at_this_coverage": {"r²SCAN": {"J_m2": 0.05, "percent_of_the_clean_work": 2.2}}, "agreement": "The methods agree on the sign. In r²SCAN, PBEsol and RPBE it raises the work of separation of the interface. They span 0.05 eV, or 16% of the largest."}, "with_the_guest_on_the_face_of_the_other_material": {"form": "added, 1.8 Å beyond the outermost plane of the face of TiN", "r²SCAN": {"guest_to_neighbours_A": {"N": [1.92]}, "largest_move_of_the_host_A": 0.13, "guest_Bader_charge_e": 0.09, "change_in_work_function_eV": -0.1, "segregation_energy_eV": 4.74}, "change_in_work_of_separation_eV_per_guest": {"r²SCAN": 5.1, "PBEsol": 5.3, "RPBE": 4.98}, "at_this_coverage": {"r²SCAN": {"J_m2": 1.03, "percent_of_the_clean_work": 43.2}}, "agreement": "The methods agree on the sign. In r²SCAN, PBEsol and RPBE it raises the work of this parting, which isn't the easiest. They span 0.32 eV, or 6% of the largest."}}, "structure": {"about": "The lowest form at the interface, relaxed in r²SCAN, in Å, from the guest outwards. The interface is normal to z.", "cell": [[6.301, 6.301, 0.0], [-6.301, 6.301, 0.0], [-0.391, -0.391, 23.641]], "atoms": "Ta 0.00 0.00 0.00; N 0.00 0.00 2.32; Mo -1.48 -1.48 -1.87; Mo 1.48 -1.48 -1.88; Mo -1.48 1.49 -1.87; Mo 1.48 1.49 -1.88; Ti 0.00 -2.05 2.41; Ti -2.05 0.00 2.41; Ti 2.05 0.00 2.41; Ti 0.00 2.05 2.41; Mo -2.22 -2.22 0.42; Mo 2.22 -2.22 0.42; Mo -2.22 2.22 0.41; Mo 2.22 2.23 0.42; Mo 0.00 0.00 -3.38; Mo 0.00 -3.48 0.03; Mo 3.48 0.00 0.03; Mo -3.48 0.00 0.03; Mo 0.00 3.50 0.04; N 2.11 -2.10 2.44; N -2.11 2.11 2.44; N -2.11 -2.10 2.45; N 2.11 2.11 2.45; Ti 0.00 0.00 4.53; Mo 0.00 -3.19 -3.31; Mo -3.19 0.00 -3.31; Mo 3.19 0.00 -3.31; Mo 0.00 3.20 -3.31; N 4.19 0.00 2.23; N 0.00 4.19 2.24; N 0.00 -4.18 2.25; N -4.19 0.00 2.25; N 2.11 0.00 4.50; N 0.00 2.12 4.50; N 0.00 -2.11 4.51; N -2.11 0.00 4.51; Mo 1.66 -4.64 -1.71; Mo 4.64 1.66 -1.70; Mo 4.65 -1.65 -1.70; Mo 1.66 4.64 -1.71; Ti 4.26 -2.04 2.41; Ti -2.04 -4.26 2.42; Ti -4.26 -2.04 2.42; Ti 2.04 -4.26 2.42; Ti 2.10 -2.10 4.47; Ti -2.10 2.10 4.47; Ti -2.10 -2.10 4.48; Ti 2.10 2.10 4.48; Mo -1.58 -1.58 -4.91; Mo 1.58 -1.58 -4.93; Mo -1.58 1.58 -4.93; Mo 1.58 1.59 -4.93; Mo 3.15 -3.15 -3.30; Mo 3.15 3.15 -3.30; Ti 4.23 0.01 4.46; Ti 0.00 4.23 4.46; Ti 0.00 -4.22 4.49; Ti -4.23 0.00 4.49; Mo 6.31 0.01 -0.59; Mo 0.00 0.00 -6.47; N 4.20 -2.10 4.46; N -2.10 -4.20 4.49; N -4.20 -2.10 4.49; N 2.10 -4.20 4.49; Ti 0.00 -6.30 1.98; N 0.00 0.00 6.61; Ti 2.12 -0.02 6.62; Ti -0.02 2.12 6.62; Mo 1.58 -4.72 -4.89; Mo 4.72 1.58 -4.89; Mo 4.72 -1.57 -4.89; Mo 1.58 4.73 -4.89; Ti -0.02 -2.10 6.67; Ti -2.10 -0.02 6.67; Mo 6.30 0.00 -3.34; Mo 0.00 -3.16 -6.45; Mo -3.16 0.00 -6.45; Mo 3.16 0.00 -6.46; Mo 0.00 3.16 -6.46; N 2.10 2.10 6.60; N 2.09 -2.10 6.63; N -2.10 2.09 6.63; N -2.10 -2.09 6.64; N 0.00 -6.30 4.45; N 0.00 -4.20 6.60; N 4.20 0.01 6.60; N -4.20 0.00 6.60; N 0.01 4.21 6.60; Mo 3.15 3.15 -6.45; Mo 3.15 -3.15 -6.45; Ti 2.12 -4.18 6.60; Ti -2.10 -4.17 6.62; Ti -4.18 -2.10 6.62; Ti 4.19 -2.10 6.60; Mo -1.58 -1.58 -8.02; Mo 1.58 -1.58 -8.06; Mo -1.58 1.59 -8.06; Mo 1.58 1.58 -8.07; Ti 0.07 0.07 8.64; Mo 6.30 0.00 -6.45; N 2.14 -0.01 8.77; N -0.01 2.14 8.77; N -0.03 -2.11 8.88; N -2.11 -0.03 8.88; Ti -0.01 -6.31 6.62; Ti 2.06 2.06 8.67; Ti 2.05 -2.09 8.77; Ti -2.09 2.05 8.77; Ti -2.09 -2.09 8.77; Mo 1.57 -4.73 -8.05; Mo 4.72 1.57 -8.06; Mo 1.57 4.73 -8.06; Mo 4.73 -1.57 -8.08; Mo 0.01 0.01 -9.59; Ti 4.21 0.02 8.68; Ti 0.02 4.22 8.68; Ti 0.05 -4.25 8.67; Ti -4.26 0.05 8.67; N 4.21 -2.09 8.57; N 2.13 -4.17 8.76; N -2.12 -4.18 8.78; N -4.18 -2.12 8.78; Mo 0.01 -3.16 -9.59; Mo -3.17 0.01 -9.59; Mo 3.16 0.00 -9.61; Mo 0.00 3.16 -9.61; Mo 3.14 3.14 -9.61; Mo 3.16 -3.14 -9.61; N -0.02 -6.31 8.77; Mo -0.58 -0.57 11.00; Mo 2.65 -0.34 10.92; Mo -0.35 2.65 10.92; Mo -1.58 -1.58 -11.05; Mo 1.60 -1.57 -11.20; Mo -1.58 1.60 -11.20; Mo 1.57 1.58 -11.24; Mo -0.50 -3.31 10.97; Mo -3.32 -0.49 10.97; Mo 6.29 -0.01 -9.61; Mo 2.92 2.92 10.93; Mo 2.65 -3.64 10.91; Mo 1.57 -4.73 -11.23; Mo 4.73 1.56 -11.24; Mo 1.56 4.73 -11.24; Mo 4.72 -1.58 -11.28; Mo 5.97 -0.33 10.93"}, "run_times": ["relaxations with the learned potential PET-MAD, which propose the guest's sites, 3 runs (128 to 146 atoms): 120 to 264 s each on 16 vCPUs (AMD EPYC, Intel Xeon).", "r²SCAN relaxation, 13 runs (128 to 146 atoms): 151 to 1,405 s each on 8 vCPUs (AMD EPYC, Intel Xeon).", "r²SCAN single point, with a search for lower electronic states, in the DFT code, 13 runs (128 to 147 atoms): 35 to 156 s each on one H200.", "PBEsol stresses of the perfect crystal, for its lattice, in the DFT code (1 atoms): 5 s on 16 vCPUs (AMD EPYC).", "PBEsol single point, with a search for lower electronic states, in the DFT code, 4 runs (128 to 147 atoms): 33 to 40 s each on one H200.", "PBEsol single point, with a search for lower electronic states, in the DFT code (128 atoms): 269 s on 16 vCPUs (AMD EPYC).", "RPBE stresses of the perfect crystal, for its lattice, in the DFT code (1 atoms): 4 s on 16 vCPUs (AMD EPYC).", "RPBE single point, with a search for lower electronic states, in the DFT code, 6 runs (128 to 147 atoms): 17 to 42 s each on one H200.", "RPBE single point, with a search for lower electronic states, in the DFT code (128 atoms): 164 s on 16 vCPUs (AMD EPYC).", "PBEsol single point, with a search for lower electronic states, in the DFT code, 2 runs (146 atoms): 28 to 34 s each on one H100.", "r²SCAN relaxation, 4 runs (146 to 147 atoms): 18 to 21 s each on one H200.", "r²SCAN relaxation, 4 runs (146 to 147 atoms): 282 to 490 s each on 16 vCPUs (AMD EPYC, Intel Xeon)."]}